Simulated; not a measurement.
{"formula": "La6FeBr10", "space_group": "P4_1", "property": "electric field gradients and quadrupole couplings", "method": {"name": "r²SCAN+rVV10", "program": "dft", "known_error": "In our tests on 74 crystals, 83 quadrupole couplings of various elements lay typically 10% from the measured ones, and within 25% four times in five, though small ones can be far off."}, "notes": ["The gradients are for atoms at rest. Vzz is the tensor's principal value of largest size. A coupling is the size of eQVzz/h, for the isotope's tabulated quadrupole moment Q (Stone, IAEA, INDC(NDS)-0833, 2021). A site's number counts its element's sites in the structure's order."], "caution": "Some of these results are doubtful; see the notes after them.", "values": {"sites": {"La1": {"Vzz_1e21_V_per_m2": -7.25, "asymmetry": 0.6, "isotope": "139La", "quadrupole_coupling_size_MHz": 36.1, "highest_NQR_line_MHz": 7.45}, "La2": {"Vzz_1e21_V_per_m2": 7.06, "asymmetry": 0.52, "isotope": "139La", "quadrupole_coupling_size_MHz": 35.2, "highest_NQR_line_MHz": 7.33}, "La3": {"Vzz_1e21_V_per_m2": 11.9, "asymmetry": 0.8, "isotope": "139La", "quadrupole_coupling_size_MHz": 59.2, "highest_NQR_line_MHz": 11.8}, "La4": {"Vzz_1e21_V_per_m2": 3.33, "asymmetry": 0.97, "isotope": "139La", "quadrupole_coupling_size_MHz": 16.6, "highest_NQR_line_MHz": 3.19}, "La5": {"Vzz_1e21_V_per_m2": -3.93, "asymmetry": 0.41, "isotope": "139La", "quadrupole_coupling_size_MHz": 19.6, "highest_NQR_line_MHz": 4.13}, "La6": {"Vzz_1e21_V_per_m2": -10.3, "asymmetry": 0.5, "isotope": "139La", "quadrupole_coupling_size_MHz": 51.5, "highest_NQR_line_MHz": 10.7}, "Fe": {"Vzz_1e21_V_per_m2": 17.3, "asymmetry": 0.08}, "Br1": {"Vzz_1e21_V_per_m2": -10.6, "asymmetry": 0.72, "Vzz_axis": "at 69° to its shortest bond (to La)", "isotope": "79Br", "quadrupole_coupling_size_MHz": 79.2, "highest_NQR_line_MHz": 42.9}, "Br2": {"Vzz_1e21_V_per_m2": 7.56, "asymmetry": 0.53, "Vzz_axis": "towards a neighbouring La", "isotope": "79Br", "quadrupole_coupling_size_MHz": 56.5, "highest_NQR_line_MHz": 29.5}, "Br3": {"Vzz_1e21_V_per_m2": 7.24, "asymmetry": 0.22, "Vzz_axis": "at 56° to its shortest bond (to La)", "isotope": "79Br", "quadrupole_coupling_size_MHz": 54.0, "highest_NQR_line_MHz": 27.2}, "Br4": {"Vzz_1e21_V_per_m2": -3.77, "asymmetry": 0.97, "Vzz_axis": "at 43° to its shortest bond (to La)", "isotope": "79Br", "quadrupole_coupling_size_MHz": 28.2, "highest_NQR_line_MHz": 16.1}, "Br5": {"Vzz_1e21_V_per_m2": 7.39, "asymmetry": 0.87, "Vzz_axis": "towards a neighbouring La", "isotope": "79Br", "quadrupole_coupling_size_MHz": 55.2, "highest_NQR_line_MHz": 30.9}, "Br6": {"Vzz_1e21_V_per_m2": 4.71, "asymmetry": 0.29, "Vzz_axis": "towards a neighbouring La", "isotope": "79Br", "quadrupole_coupling_size_MHz": 35.1, "highest_NQR_line_MHz": 17.8}, "Br7": {"Vzz_1e21_V_per_m2": 4.93, "asymmetry": 0.9, "Vzz_axis": "towards a neighbouring La", "isotope": "79Br", "quadrupole_coupling_size_MHz": 36.8, "highest_NQR_line_MHz": 20.7}, "Br8": {"Vzz_1e21_V_per_m2": 6.41, "asymmetry": 0.69, "Vzz_axis": "at 18° to its shortest bond (to La)", "isotope": "79Br", "quadrupole_coupling_size_MHz": 47.8, "highest_NQR_line_MHz": 25.7}, "Br9": {"Vzz_1e21_V_per_m2": -1.97, "asymmetry": 0.73, "Vzz_axis": "at 64° to its shortest bond (to La)", "isotope": "79Br", "quadrupole_coupling_size_MHz": 14.7, "highest_NQR_line_MHz": 8.0}, "Br10": {"Vzz_1e21_V_per_m2": -10.0, "asymmetry": 0.9, "Vzz_axis": "at 68° to its shortest bond (to La)", "isotope": "79Br", "quadrupole_coupling_size_MHz": 74.7, "highest_NQR_line_MHz": 42.1}}}, "structure": {"cell": {"a": 8.277, "c": 29.835}, "sites": [["La", "4a", 0.0953, 0.3001, 0], ["La", "4a", 0.1201, 0.3496, 0.8713], ["La", "4a", 0.1965, 0.3922, 0.4856], ["La", "4a", 0.2131, 0.3119, 0.3577], ["La", "4a", 0.2052, 0.7365, 0.9304], ["La", "4a", 0.2353, 0.2983, 0.6618], ["Fe", "4a", 0.0483, 0.5046, 0.43], ["Br", "4a", 0.0044, 0.0265, 0.6318], ["Br", "4a", -0.0021, 0.5256, 0.0776], ["Br", "4a", 0.0401, 0.9047, 0.0059], ["Br", "4a", 0.1393, 0.6173, 0.1863], ["Br", "4a", 0.1407, 0.6765, 0.8233], ["Br", "4a", 0.1512, 0.6672, 0.6879], ["Br", "4a", 0.1887, 0.6507, 0.3161], ["Br", "4a", 0.242, 0.2757, 0.7653], ["Br", "4a", 0.3716, 0.5593, 0.0079], ["Br", "4a", 0.4666, 0.5044, 0.8818]], "relaxed_in": "r²SCAN+rVV10", "starting_structure": "a measured one from the Crystallography Open Database"}, "ground_state": {"method": "r²SCAN+rVV10", "program": "dft", "energy_above_hull_meV_per_atom": 0, "magnetic_order": "none"}, "notes_on_the_results": {"notes": ["By Löwdin's projections, Br1's p orbital along the axis of Vzz holds 1.86 electrons, and the two across it 1.75 each on average; Br10's p orbital along the axis of Vzz holds 1.86 electrons, and the two across it 1.75 each on average; Br2's p orbital along the axis of Vzz holds 1.75 electrons, and the two across it 1.85 each on average. These counts move charge from anions to cations, so they compare only between sites with like neighbours, and to about 0.03 electron. In our tests an imbalance of under 0.2 electron followed the gradient poorly.", "Where the asymmetry is near 1, Vzz's sign and axis say little.", "The remaining notes are on the crystal's structure and ground state.", "Learned potentials relaxed some other structures of this formula and put them higher, and DFT didn't calculate them, so one may still be lower.", "At its size, the gap in r²SCAN+rVV10 is typically 20 to 40% too narrow, by our tests, and can be under half the real one."]}, "run_times": {"this_property": ["r²SCAN+rVV10 single point with electric field gradients (68 atoms, 32 k-points): 4.3 min on 16 vCPUs (Intel Xeon).", "r²SCAN+rVV10 single point (68 atoms, 32 k-points): 7.3 min on 16 vCPUs (Intel Xeon).", "Together these used 3.1 vCPU-hours."]}}